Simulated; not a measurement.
{"formula": "PdCrGeO6", "space_group": "P4_2nm", "property": "infrared spectrum", "method": {"name": "r²SCAN, from the harmonic vibrations at Γ and the Born charges, with those charges from Berry phases, and with the electronic permittivity in PBEsol+U (U = 2.8 eV on Cr)", "program": "dft", "known_error": "In our tests of r²SCAN on 200 measured infrared and Raman lines of 41 crystals, half of the frequencies were within 1.6% and nine in ten within 7%, soft ones worst, but no intensity was compared with a measurement; none of those tests was on a magnet."}, "notes": ["By symmetry, the optical modes are 3B1 + 9B2, seen in Raman spectra alone; 8A1 + 14E, seen in both Raman and infrared spectra; and 3A2, seen in neither.", "Only a few kinds of bond are examined in naming a mode's motion, so it may also stretch others.", "The lines are at their harmonic, transverse frequencies. Stability away from Γ wasn't calculated. Intensities are areas, averaged over directions and for a mole of the formula as it's written. A relative one has the largest as 100, and is null where symmetry forbids the line. Brackets give the direction of the field that is absorbed. Only the main shares of the kinetic energy are given.", "The remaining notes are on the crystal's structure and ground state.", "r²SCAN can choose the wrong magnetic order, or give one to a crystal that really has none."], "caution": "Some of these results are doubtful; see the notes after them.", "values": {"infrared_active_lines": 22, "strongest_line_cm-1": 652, "its_intensity_km_per_mol": 2872, "total_intensity_km_per_mol": 10110, "highest_polar_longitudinal_frequency_cm-1": 789, "lines": [{"frequency_cm-1": 135, "symmetry": "B1", "relative_intensity": null, "raman_active": true, "kinetic_energy": "O 100%"}, {"frequency_cm-1": 140, "symmetry": "E (⊥ c)", "relative_intensity": 2, "raman_active": true, "kinetic_energy": "Ge 55%, Pd 26%"}, {"frequency_cm-1": 171, "symmetry": "E (⊥ c)", "relative_intensity": 0, "raman_active": true, "kinetic_energy": "Cr 42%, Pd 35%, O 17%"}, {"frequency_cm-1": 216, "symmetry": "B2", "relative_intensity": null, "raman_active": true, "kinetic_energy": "Pd 44%, Ge 37%"}, {"frequency_cm-1": 243, "symmetry": "A2", "relative_intensity": null, "raman_active": false, "kinetic_energy": "O 100%"}, {"frequency_cm-1": 247, "symmetry": "E (⊥ c)", "relative_intensity": 33, "raman_active": true, "kinetic_energy": "Ge 53%, O 28%, Pd 16%"}, {"frequency_cm-1": 282, "symmetry": "B2", "relative_intensity": null, "raman_active": true, "kinetic_energy": "Pd 41%, Ge 36%, O 18%"}, {"frequency_cm-1": 283, "symmetry": "A2", "relative_intensity": null, "raman_active": false, "kinetic_energy": "O 100%"}, {"frequency_cm-1": 289, "symmetry": "E (⊥ c)", "relative_intensity": 7, "raman_active": true, "kinetic_energy": "O 42%, Cr 27%, Pd 22%"}, {"frequency_cm-1": 292, "symmetry": "E (⊥ c)", "relative_intensity": 2, "raman_active": true, "kinetic_energy": "O 68%"}, {"frequency_cm-1": 310, "symmetry": "E (⊥ c)", "relative_intensity": 17, "raman_active": true, "kinetic_energy": "O 61%, Cr 32%"}, {"frequency_cm-1": 325, "symmetry": "A1 (∥ c)", "relative_intensity": 8, "raman_active": true, "kinetic_energy": "Ge 59%, Pd 37%"}, {"frequency_cm-1": 343, "symmetry": "E (⊥ c)", "relative_intensity": 8, "raman_active": true, "kinetic_energy": "O 74%"}, {"frequency_cm-1": 343, "symmetry": "B2", "relative_intensity": null, "raman_active": true, "kinetic_energy": "Cr 57%, O 28%"}, {"frequency_cm-1": 354, "symmetry": "B1", "relative_intensity": null, "raman_active": true, "kinetic_energy": "O 100%"}, {"frequency_cm-1": 355, "symmetry": "E (⊥ c)", "relative_intensity": 12, "raman_active": true, "kinetic_energy": "Cr 41%, Pd 30%, Ge 23%"}, {"frequency_cm-1": 389, "symmetry": "A1 (∥ c)", "relative_intensity": 0, "raman_active": true, "kinetic_energy": "Cr 67%"}, {"frequency_cm-1": 395, "symmetry": "B1", "relative_intensity": null, "raman_active": true, "kinetic_energy": "O 100%"}, {"frequency_cm-1": 412, "symmetry": "A2", "relative_intensity": null, "raman_active": false, "kinetic_energy": "O 100%"}, {"frequency_cm-1": 460, "symmetry": "E (⊥ c)", "relative_intensity": 12, "raman_active": true, "kinetic_energy": "O 97%"}, {"frequency_cm-1": 532, "symmetry": "E (⊥ c)", "relative_intensity": 3, "raman_active": true, "kinetic_energy": "O 93%", "motion": "stretches Cr–O and Ge–O"}, {"frequency_cm-1": 549, "symmetry": "E (⊥ c)", "relative_intensity": 2, "raman_active": true, "kinetic_energy": "O 99%"}, {"frequency_cm-1": 562, "symmetry": "A1 (∥ c)", "relative_intensity": 69, "raman_active": true, "kinetic_energy": "O 80%", "motion": "stretches Cr–O"}, {"frequency_cm-1": 564, "symmetry": "B2", "relative_intensity": null, "raman_active": true, "kinetic_energy": "O 96%", "motion": "stretches Ge–O and Cr–O"}, {"frequency_cm-1": 583, "symmetry": "A1 (∥ c)", "relative_intensity": 33, "raman_active": true, "kinetic_energy": "O 88%", "motion": "stretches Ge–O"}, {"frequency_cm-1": 594, "symmetry": "E (⊥ c)", "relative_intensity": 21, "raman_active": true, "kinetic_energy": "O 88%", "motion": "stretches Ge–O"}, {"frequency_cm-1": 606, "symmetry": "E (⊥ c)", "relative_intensity": 17, "raman_active": true, "kinetic_energy": "O 96%"}, {"frequency_cm-1": 609, "symmetry": "B2", "relative_intensity": null, "raman_active": true, "kinetic_energy": "O 90%", "motion": "stretches Ge–O"}, {"frequency_cm-1": 613, "symmetry": "A1 (∥ c)", "relative_intensity": 2, "raman_active": true, "kinetic_energy": "O 99%"}, {"frequency_cm-1": 652, "symmetry": "B2", "relative_intensity": null, "raman_active": true, "kinetic_energy": "O 83%", "motion": "stretches Cr–O"}, {"frequency_cm-1": 652, "symmetry": "E (⊥ c)", "relative_intensity": 100, "raman_active": true, "kinetic_energy": "O 88%", "motion": "stretches Ge–O"}, {"frequency_cm-1": 652, "symmetry": "A1 (∥ c)", "relative_intensity": 0, "raman_active": true, "kinetic_energy": "O 99%", "motion": "stretches Cr–O"}, {"frequency_cm-1": 699, "symmetry": "B2", "relative_intensity": null, "raman_active": true, "kinetic_energy": "O 88%", "motion": "stretches Cr–O"}, {"frequency_cm-1": 753, "symmetry": "B2", "relative_intensity": null, "raman_active": true, "kinetic_energy": "O 91%", "motion": "stretches Cr–O and Ge–O"}, {"frequency_cm-1": 759, "symmetry": "A1 (∥ c)", "relative_intensity": 0, "raman_active": true, "kinetic_energy": "O 100%", "motion": "stretches Ge–O and Cr–O"}, {"frequency_cm-1": 788, "symmetry": "A1 (∥ c)", "relative_intensity": 0, "raman_active": true, "kinetic_energy": "O 98%"}, {"frequency_cm-1": 792, "symmetry": "B2", "relative_intensity": null, "raman_active": true, "kinetic_energy": "O 99%"}]}, "structure": {"cell": {"a": 4.443, "c": 8.908}, "sites": [["Pd", "2a", 0, 0, 0], ["Cr", "2a", 0, 0, 0.3328], ["Ge", "2a", 0, 0, 0.6654], ["O", "4c", 0.1866, 0.1866, 0.501], ["O", "4c", 0.1985, 0.1985, 0.8261], ["O", "4c", 0.1998, 0.1998, 0.1729]], "relaxed_in": "r²SCAN", "starting_structure": "a calculated one from the Alexandria database"}, "ground_state": {"method": "r²SCAN", "program": "dft", "energy_above_hull_meV_per_atom": 33, "magnetic_order": "antiferromagnetic"}, "notes_on_the_results": {"notes": ["HSE06 gave no electronic permittivity. The response to a field didn't converge with the k-points of our usual mesh, and no finer one was run. So PBEsol stood in for HSE06, with a U of 2.8 eV on Cr. In our tests PBEsol+U's value was 8 to 34% above HSE06's in seven magnets, and 81% in one with a narrow gap, so it doesn't compare well with another crystal's in HSE06.", "The Born charges, as means over directions and each element's atoms, are 3.21 for Pd, 5.36 for Cr, 5.12 for Ge and −2.28 for O. A line's dipole needn't follow from the mean Born charges, since their principal values run from 2.19 to 3.82 for Pd, from 3.33 to 7.16 for Cr and from −3.77 to −0.97 for O.", "The remaining notes are on the crystal's structure and ground state.", "Without a U, the gap in r²SCAN of a compound with moments on an open d shell can be several times too narrow."]}, "run_times": {"this_property": ["r²SCAN finite-difference Γ-point phonons with their ground state (36 atoms, 147 k-points, spin-polarised): 32 min on 16 vCPUs (Intel Xeon).", "r²SCAN single point with Berry-phase polarisation, 22 runs (36 atoms, 6×6×6 k-mesh, spin-polarised): 55 s to 6.5 min each on 16 vCPUs, summing to 69 min.", "HSE06 single point (36 atoms, 32 k-points, spin-polarised): 2.0 min on 16 vCPUs (Intel Xeon).", "HSE06 DFPT permittivity and Born charges with their ground state (36 atoms, 32 k-points, spin-polarised): 83 min on 32 vCPUs (Intel Xeon).", "PBEsol+U single point, 6 runs (36 atoms, 32 k-points, spin-polarised): 22 to 88 s each on 4 vCPUs (Intel Xeon), summing to 4.2 min.", "PBEsol+U single point (36 atoms, 147 k-points, spin-polarised): 41 s on 16 vCPUs (Intel Xeon).", "PBEsol+U search for the lowest filling of the orbitals (36 atoms, 9 k-points, spin-polarised, light settings): 1.7 min on 4 vCPUs (Intel Xeon).", "PBEsol+U single point with band energies, 2 runs (36 atoms, 147 k-points, spin-polarised): 51 s (bands at 15 k-points) and 65 s (bands at 60 k-points) on 16 vCPUs (Intel Xeon).", "PBEsol+U DFPT permittivity and Born charges with their ground state (36 atoms, 147 k-points, further k-points of its own for the field's response, spin-polarised): 3.0 min on 16 vCPUs (Intel Xeon).", "Together these used 73 vCPU-hours."]}}